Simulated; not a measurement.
{"formula": "CdGaPS", "space_group": "R3m", "property": "Seebeck coefficient against doping and temperature", "of": {"carriers": "electrons"}, "method": {"name": "Boltzmann equation at a constant relaxation time, on r²SCAN's bands with spin–orbit coupling", "program": "The DFT code and BoltzTraP2 26.3.1"}, "notes": ["BoltzTraP2 interpolated the bands from 209 k-points that symmetry leaves distinct, and misses further points near the edges by about 1 meV.", "Each mass is that of one parabolic band with as many electrons and the same conductivity or Seebeck coefficient.", "The values without an axis are for grains of all orientations side by side.", "While one sign of carrier conducts, the coefficient depends on how the relaxation time changes with energy, and not on its length. The second set of values has scattering in proportion to the density of states, which in doped crystals missed measurements by more, nearly always falling short, and sometimes had the wrong sign.", "Doping only moves the Fermi level in the static crystal's bands, which is crude at 10²¹ per cm³. Phonon drag and polarons are left out, and whether the crystal can be so doped or so heated isn't calculated.", "The remaining notes are on the crystal's structure and ground state.", "The gap in r²SCAN is typically 20 to 30% too narrow, by our tests."], "caution": "Some of these results are doubtful; see the notes after them.", "structure": {"cell": {"a": 3.949, "c": 19.997}, "sites": [["Cd", "3a", 0, 0, 0], ["Ga", "3a", 0, 0, 0.4949], ["P", "3a", 0, 0, 0.1261], ["S", "3a", 0, 0, 0.6112]], "relaxed_in": "r²SCAN", "starting_structure": "a calculated one, made by putting other elements into a structure from the Materials Project or the Crystallography Open Database and relaxing it with the learned potential PET-OMat"}, "values": {"net_doping_per_cm3": [1e+18, 1e+19, 1e+20, 1e+21], "seebeck_coefficient_microvolt_per_K": {"300 K": [-235, -83, -26, null], "600 K": [-326, -149, -66, null], "900 K": [-390, -206, -113, null]}, "seebeck_coefficient_with_scattering_by_density_of_states_microvolt_per_K": {"300 K": [-185, -48, 3, null], "600 K": [-268, -96, 7, null], "900 K": [-320, -136, -3, null]}, "seebeck_coefficient_by_axis_microvolt_per_K": {"a": {"300 K": [-235, -83, -27, null], "600 K": [-326, -149, -69, null], "900 K": [-391, -208, -118, null]}, "c": {"300 K": [-236, -83, -22, null], "600 K": [-326, -148, -57, null], "900 K": [-386, -202, -99, null]}}, "conductivity_over_relaxation_time_1e18_per_ohm_m_s": {"300 K": [0.2, 1.8, 12, null], "600 K": [0.19, 1.7, 12, null], "900 K": [0.17, 1.6, 11, null]}, "conductivity_over_relaxation_time_by_axis_1e18_per_ohm_m_s": {"a": {"300 K": [0.21, 1.9, 13, null], "600 K": [0.2, 1.8, 13, null], "900 K": [0.18, 1.7, 12, null]}, "c": {"300 K": [0.18, 1.7, 10, null], "600 K": [0.17, 1.6, 10, null], "900 K": [0.15, 1.4, 9.4, null]}}, "undoped_seebeck_coefficient_microvolt_per_K": {"900 K": -546}, "undoped_seebeck_coefficient_with_scattering_by_density_of_states_microvolt_per_K": {"900 K": -916}, "undoped_seebeck_coefficient_by_axis_microvolt_per_K": {"a": {"900 K": -465}, "c": {"900 K": -768}}, "undoped_conductivity_over_relaxation_time_1e18_per_ohm_m_s": {"900 K": 0.00016}, "undoped_conductivity_over_relaxation_time_by_axis_1e18_per_ohm_m_s": {"a": {"900 K": 0.00017}, "c": {"900 K": 0.00012}}, "undoped_carriers_of_each_sign_per_cm3": {"900 K": 740000000000000.0}, "fermi_level_above_the_conduction_band_bottom_eV": {"300 K": [0.0, 0.12, 0.44, null], "600 K": [-0.06, 0.09, 0.42, null], "900 K": [-0.15, 0.05, 0.38, null]}, "conductivity_mass_in_electron_masses": {"300 K": [0.14, 0.15, 0.23, null], "600 K": [0.15, 0.16, 0.24, null], "900 K": [0.17, 0.18, 0.25, null]}, "seebeck_mass_in_electron_masses": {"300 K": [0.13, 0.14, 0.19, null], "600 K": [0.14, 0.14, 0.24, null], "900 K": [0.15, 0.16, 0.3, null]}, "highest_power_factor_over_relaxation_time_1e10_W_per_m_K2_s": {"300 K": 1.4, "600 K": 9.6, "900 K": 27}, "doping_at_that_power_factor_per_cm3": {"300 K": 4e+18, "600 K": 2e+20, "900 K": 2e+20}, "seebeck_coefficient_at_that_power_factor_microvolt_per_K": {"300 K": -135, "600 K": -76, "900 K": -118}, "with_a_coefficient_of_at_least_100_microvolt_per_K": {"highest_power_factor_over_relaxation_time_1e10_W_per_m_K2_s": {"600 K": 3.9}, "doping_at_that_power_factor_per_cm3": {"600 K": 1e+19}, "seebeck_coefficient_at_that_power_factor_microvolt_per_K": {"600 K": -132}}, "gap_of_these_bands_eV": 1.66}, "ground_state": {"method": "r²SCAN", "program": "dft", "energy_above_hull_meV_per_atom": 39, "magnetic_order": "none"}, "notes_on_the_results": {"notes": ["The bands have a gap of 1.66 eV, against a gap of 1.68 eV without spin–orbit coupling.", "Within 0.3 eV of their bottom, the conduction bands have minima at Γ (one valley).", "The undoped values hang on the gap, and the coefficient above all on the assumption that electrons and holes have the same relaxation time. At 900 K they hold only for a perfect crystal, since a real one's defects can outnumber so few carriers. At 900 K the coefficient can be tens of μV/K off, since the sums count no state over 18 kT from the Fermi level. At 300 and 600 K the gap is too wide for the sums to give them.", "A null Seebeck coefficient at one doping is where the Fermi level would lie over 0.5 eV beyond the gap, which wasn't calculated.", "The highest power factor is sought among the dopings of 10¹⁷ to 10²¹ per cm³ that give the coefficient the carriers' own sign, and leave the Fermi level within 0.5 eV of the gap. At 600 and 900 K it is still rising at one of those limits. At 600 K its coefficient is under 100 μV/K in size, so the carriers' own conduction of heat would leave a poor thermoelectric."], "on_the_method": {"known_error": "In our only tests with gaps over 1 eV in r²SCAN, on three oxides and TiCoSb, whose gaps reach 2.2 eV, it fell short of all 14 measured coefficients, typically by a third."}}, "run_times": {"this_property": ["r²SCAN+SOC single point with band energies, 3 runs (4 atoms, 108 k-points): from 9 s (bands at 8 k-points) to 19 s (bands at 68 k-points) on 4 vCPUs (AMD EPYC), summing to 45 s.", "r²SCAN+SOC single point with band energies (4 atoms, 108 k-points, bands at 103 k-points): 11 s on 16 vCPUs (AMD EPYC).", "BoltzTraP2, band interpolation and Boltzmann transport (4 atoms, 14 bands, 209 irreducible k-points): 29 s on 4 vCPUs (AMD EPYC).", "BoltzTraP2, band interpolation and search for valleys (4 atoms, 14 bands, 209 irreducible k-points): 25 s on 4 vCPUs (AMD EPYC).", "Together these used 9.5 vCPU-minutes."]}}